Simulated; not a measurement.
{"formula": "BaAgZn3", "space_group": "Fmm2", "property": "optical response and colour of a metal", "method": {"name": "r²SCAN", "program": "dft", "known_error": "In our tests on 21 metals, its reflectance near 633 nm missed the measured one by 4 percentage points in the median, but by 19 to 28 in copper, TiN and AuAl₂, and in an earlier test by 38 in VN."}, "notes": ["The spectrum is that of independent particles, without local fields or spin–orbit coupling. The free electrons' damping isn't calculated, but taken as 0.1 eV. The transitions between bands are smeared by 0.1 eV, and their lifetimes, which would smooth peaks and dips, are left out.", "A reflectance is a flat surface's at normal incidence, and the colour is that of its mirror reflection in daylight. They and ε are means over polarisations. The film is free-standing and has that mean ε, and the sunlight is AM1.5G. The sphere is far smaller than the wavelength, and a value for a range is a mean over photon energy.", "r²SCAN puts the filled d bands of Ag too high, so any transitions from them begin too low, in a true metal by some tenths of an eV.", "The lowest plasmon is taken as the first energy at which ε₁ rises through zero with an ε₂ under 2, or under 5 if that zero is sharp. The strongest peak of energy loss can lie far higher. Over 8 eV ε₁ often grazes zero, so the plasmon can be many eV wide, and another zero could have counted. Its energy hasn't been tested against measurement."], "values": {"unscreened_plasma_energy_of_free_electrons_eV": 4.36, "least_unscreened_plasma_energy_over_polarisations_eV": 3.53, "polarisation_of_plasmon_and_onset": "along b", "lowest_plasmon_eV": 9.5, "interband_onset_eV": null, "reflectance_percent": {"450 nm": 69, "550 nm": 70, "633 nm": 70, "650 nm": 71}, "permittivity_at_633_nm": {"ε1": -15, "ε2": 18}, "interband_ε2": {"0.5 eV": 88, "0.75 eV": 63, "1 eV": 44, "1.25 eV": 33, "1.5 eV": 28, "2 eV": 17, "3 eV": 5.1, "5 eV": 3.8}, "plasmonic_quality_−ε1/ε2_at_633_nm": 0.82, "colour_CIELAB": {"L*": 87, "a*": -1, "b*": 1, "C*": 2}, "sunlight_absorbed_by_an_opaque_piece_percent": 29, "daylight_through_a_10_nm_film_percent": 26, "width_of_hyperbolic_range_eV": 0.0, "absorption_of_a_small_sphere_in_water_um2_per_um3": {"400 to 700 nm": 21, "700 to 1350 nm": 4.0}, "mean_interband_ε2_from_800_to_2500_nm": 49}, "structure": {"cell": {"a": 6.334, "b": 6.857, "c": 10.382}, "sites": [["Ba", "4a", 0, 0, 0], ["Ag", "4a", 0, 0, 0.3739], ["Zn", "4a", 0, 0, 0.6366], ["Zn", "8b", 0.25, 0.25, 0.2445]], "relaxed_in": "r²SCAN", "starting_structure": "a calculated one from the Alexandria database"}, "ground_state": {"method": "r²SCAN", "program": "dft", "energy_above_hull_meV_per_atom": 72, "magnetic_order": "none"}, "notes_on_the_results": {"notes": ["The free electrons' plasma energy is 4.36 eV (4.5 along a, 5.0 along b and 3.5 along c). The plasmon is given for light polarised along b, where the crystal conducts best. With the transitions between bands, the lowest plasmon lies at 9.50 eV, where that polarisation's ε₁ rises through zero and ε₂, with the free electrons' part, is 1.0.", "Up to 8 eV, the mean ε₂ of the transitions between bands has a local peak of 89 at 0.5 eV. For light polarised along b, the ε₂ of the transitions between bands is already over 1 at 0.3 eV, the lowest energy that is looked at, so no onset is given. A clear window, in which it stays under 1 just above the plasmon, is looked for only where the plasmon lies under 5 eV.", "At 633 nm, depending on the polarisation, it reflects 71% along a, 74% along b and 66% along c, a contrast of 8 points.", "The absorption of a small sphere of it in water has no strong, clear peak between 0.5 and 5 eV, but rises to 109 μm² per μm³ by 5 eV. The sphere's plasmon needs ε₁ near −3.5 and a small ε₂."]}, "run_times": {"this_property": ["r²SCAN single point with independent-particle optics (5 atoms, 600 k-points, 72 bands, k·p interpolation between the k-points): 88 s on 4 vCPUs (AMD EPYC)."]}}